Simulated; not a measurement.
{"subject": "A step of wet etching: the Al–Sb bond of Al(OH)₂(H₂O)–SbH₂, attacked in water by water, with 3 further water molecules", "context": "The cluster is a free molecule that stands for one site of AlSb, with no lattice to hold it. A metal starts with at most four neighbours here, fewer than it has in many solids, and so may react far more easily than its film. Its levels include its uptake of water, which is taken to be fast, so they aren't like for like with a nonmetal's. It can take up only the case's own few waters, which it shares with any second metal, so it may still have too few. The etchant is met in rinses and every aqueous bath. Clusters and etchants are crossed systematically, so this needn't be a workable etch, and one step's rate isn't a film's etch rate.", "cluster_smiles": "[OH][Al:1]([OH])(<-[OH2])[SbH2:2]", "etchant_smiles": "[OH2:3]", "numbered_atoms": "1 is the centre, 2 leaves it, and 3 or an atom like it attacks. Protons on N, O, S and halogens are free to move, so the names are of the starting forms.", "total_charge": 0, "method": {"search": "A learned potential (OrbMol-v2), with a correction for the solvent that we fitted to DFT, searched at random for the complexes, intermediates and saddles, with protons passing directly or by way of the other molecules. It kept only paths on which the named etchant breaks the named bond, though a water may bind the centre too, and which leave the cluster's other bonds whole. So an attack by another of the molecules, on another bond or on a capping group may be faster. Most of that search ran on a quicker network that we taught to copy the potential, which then refined the lowest. A second search tried more of the waters on each metal, and other ways of sharing them and their protons, at the minima and saddles of the likelier paths, and a third did so again at those that then seemed to decide the barrier. DFT converged those that seemed clearly lower, and ωB97M-V chose among them. B3LYP-D4 binds each of a metal's ligands about 10 kJ/mol more weakly than ωB97M-V. That, and its liking for H₃O⁺, were then allowed for in choosing those forms, the paths and the side wells. All structures are closed shells, so no path by way of radicals, or of the solid's own electrons and holes, was searched.", "structures_and_vibrations": "B3LYP-D4 in PySCF, in a C-PCM continuum of water with SMD's radii (but at least 2 Å for metals), then converged the lowest candidates, followed each saddle downhill to both its ends by relaxations in short steps, and gave the vibrations, by differences of its forces. Its basis is def2-SVP on H to F, and def2-TZVP on heavier atoms without the main groups' f functions, with diffuse functions on N, chalcogens and halogens. Every structure, vibration and energy here is from DFT or beyond. ", "energies": "Final energies are single points by PySCF, in the def2-TZVPD basis with density fitting, in SMD's continuum of water at 25 °C, with SMD18's radii for Br and I and at least 2 Å for each metal. Elements past Kr have def2's scalar-relativistic core potentials, and there is no other relativity, no spin–orbit coupling and no counterpoise correction. The second continuum is C-PCM, with 1.2 times the van der Waals radii (1.32 Å for H, and at least 2.4 Å for metals) and no surface tensions. The values in a vacuum are on the same structures. There most ions with two or more negative charges don't bind their last electrons, which only the basis holds in. CCSD(T) is a composite estimate of its basis limit in a vacuum, with ωB97M-V's solvation energy added: Hartree–Fock in quadruple zeta, MP2's correlation extrapolated from triple and quadruple zeta (both by PySCF), and Psi4's DLPNO-CCSD(T) less its local MP2 in triple zeta, with its normal cut-offs, but for a tight one on pairs and looser ones on triples. The bases are jun-cc-pV(n+d)Z for H, B to F and Al to Cl, cc-pwCVnZ for the d block, and aug-cc-pwCVnZ less its highest diffuse shell for the heavier p block, with core potentials from Cu on. The d block's outer cores and the heavier p block's d shells are correlated, and other cores are frozen. On 14 small reactions of ours, the local approximation was 0.014 eV (0.6% of their mean size) from canonical CCSD(T) on average, and at most 0.04 eV (3%), and bound every complex a little too weakly.", "charges_and_bond_orders": "Charges, Wiberg's bond orders (both in intrinsic atomic orbitals) and frontier levels are ωB97M-V's in SMD. Atoms are numbered by their lines in that point's own structure, and angles are in degrees.", "free_energies": "A free energy adds to each method's energy the zero-point and thermal terms of a rigid rotor and harmonic oscillator, with Grimme's free-rotor entropy for soft modes, at 1 mol/L. Each state is the lowest arrangement that was found for it, with no symmetry number or entropy of conformers, so values are for one bond. Changes of conformer and of hydrogen bonds, the moves of protons away from an intermediate's centre or within the reactants' and products' complexes, and a metal's uptake of water are all taken to be fast.", "barriers_and_rates": "The barrier is the largest rise in free energy along the path, from the separate reactants, their complex, or any intermediate that is reached before that rise's top. B3LYP-D4, with estimated thermal terms, judges which minima off the path are so reached. But where such a minimum seemed deep enough to raise the barrier, and its way in lay within about 30 kJ/mol of that top, ωB97M-V at 25 °C settles it for all methods. Every method's barrier is along the path that is lowest by ωB97M-V, which needn't be its own lowest. Rates are Eyring's, with no tunnelling or recrossing. The continuum is that of pure water at 25 °C at every temperature, which is a rough stand-in for a hot or concentrated bath, and its own entropy is counted in the energy. Bringing molecules together costs a gas's entropy here, so a barrier from the separate reactants probably grows too fast with temperature, by roughly 15 kJ/mol in 100 K, and these rates give no reliable activation energy."}, "known_errors": "These calculations missed their check against measurements, in every method. On 31 measured rates of molecules in water, ωB97M-V's barriers are 13 kJ/mol (17%) off on average, which is over a hundredfold in rate. It orders 49 of 53 clearly different pairs of molecules' rates rightly, but its differences are about as far off as the measured ones are large. Against 19 etch rates of Si, Ge and their compounds, each taken as one site's barrier, it's 27 kJ/mol (30%) off, and orders only 16 of 21 clear pairs rightly, so it doesn't predict selectivities. Its 22 activation energies are 30 kJ/mol (51%) too low on average. No molecule tested an oxidation, fluoride's attack on Si, or any bond of Si or Ge but Si–O, and nothing tested HfO₂, ZrO₂, a low-k film or any III–V compound but AlN. For metals, ωB97M-V's barriers are 15 kJ/mol (29%) too low on average for eight exchanges on dissolved Al and Ga. Against nine etch rates of metals' oxides they are 44 (54%) too low, and order only 8 of 14 clear pairs rightly. In our own tests, three new searches in place of the one, with an earlier and less thorough way of following them up, moved 102 barriers by 4 kJ/mol (6%) on average, 13 of them by over 10, and by at most 26. Converging and vibrating the structures again in a triple-zeta basis on every atom moved 21 smaller cases' barriers by 1.2 kJ/mol (1.4%) on average, and by at most 4. The forces leave out the grid's response. Adding it, on a finer grid, moved 34 structures' free energies by 0.3 kJ/mol on average (0.4% of a typical barrier), and by at most 3.", "separate_reactants": {"about": "The zero of every level is the cluster alone at 1 mol/L, and the etchant together with its waters at 13.8 mol/L, which is pure water's 55.3 shared among such clusters, each in the continuum. Its metal has taken up no more water there, so the other levels include any that it then binds.", "cluster": {"centre": "Al2", "centre's_charge": 1.28, "centre's_neighbours": [{"atoms": "Al2–Sb5", "group": "SbH₂, which leaves", "length_ang": 2.67, "bond_order": 0.86, "charge": -0.09}, {"atoms": "Al2–O1", "group": "OH", "length_ang": 1.747, "bond_order": 0.64, "charge": -0.99, "hydrogen_bonds_accepted": 0, "angle_from_the_leaving_atom": 115}, {"atoms": "Al2–O3", "group": "OH", "length_ang": 1.747, "bond_order": 0.65, "charge": -0.99, "hydrogen_bonds_accepted": 0, "angle_from_the_leaving_atom": 119}, {"atoms": "Al2–O4", "group": "OH₂", "length_ang": 1.916, "bond_order": 0.35, "charge": -0.7, "hydrogen_bonds_accepted": 0, "angle_from_the_leaving_atom": 108}], "highest_filled_eV": -8.032, "lowest_empty_eV": 0.6}, "etchant_with_its_waters": {"molecules": "4 H₂O", "highest_filled_eV": -11.552}}, "mechanism": "hydrolysis, in which the metal's uptake of water isn't counted as a step of its own", "lowest_path_found": [{"point": "the reactants' complex", "molecules": "AlSbH₆O₃ + 4 H₂O", "free_energy_at_25_C_kJ_per_mol": {"ωB97M-V": -10.2, "PBE0-D3(BJ)": -20.1, "r²SCAN-D4": -21.1, "LC-ωPBE-D3(BJ)": -13.0, "ωB97M-V in C-PCM": -22.0}, "energy_without_thermal_terms_by_ωB97M-V_kJ_per_mol": -63.7, "centre": "Al2", "centre's_charge": 1.26, "centre's_neighbours": [{"atoms": "Al2–Sb5", "group": "SbH₂, which leaves", "length_ang": 2.67, "bond_order": 0.87, "charge": -0.08}, {"atoms": "Al2–O1", "group": "OH", "length_ang": 1.762, "bond_order": 0.61, "charge": -0.94, "hydrogen_bonds_accepted": 1, "angle_from_the_leaving_atom": 118}, {"atoms": "Al2–O3", "group": "OH₂", "length_ang": 1.849, "bond_order": 0.43, "charge": -0.76, "hydrogen_bonds_accepted": 0, "angle_from_the_leaving_atom": 105}, {"atoms": "Al2–O4", "group": "OH", "length_ang": 1.766, "bond_order": 0.59, "charge": -0.94, "hydrogen_bonds_accepted": 1, "angle_from_the_leaving_atom": 114}]}, {"point": "saddle 1", "what": "Between the two ends of its descents, Al2–Sb5 breaks.", "unstable_mode_per_cm": "102i", "that_mode_mostly_changes": ["Al2–Sb5"], "free_energy_at_25_C_kJ_per_mol": {"ωB97M-V": 9.3, "PBE0-D3(BJ)": 7.0, "r²SCAN-D4": 0.8, "LC-ωPBE-D3(BJ)": 16.7, "ωB97M-V in C-PCM": 4.5}, "energy_without_thermal_terms_by_ωB97M-V_kJ_per_mol": -48.8, "centre": "Al2", "centre's_charge": 1.48, "centre's_neighbours": [{"atoms": "Al2–Sb5", "group": "SbH₂, which leaves", "length_ang": 3.505, "bond_order": 0.27, "charge": -0.47}, {"atoms": "Al2–O1", "group": "OH₂", "length_ang": 1.854, "bond_order": 0.41, "charge": -0.73, "hydrogen_bonds_accepted": 0, "angle_from_the_leaving_atom": 174}, {"atoms": "Al2–O3", "group": "OH", "length_ang": 1.734, "bond_order": 0.67, "charge": -0.98, "hydrogen_bonds_accepted": 0, "angle_from_the_leaving_atom": 84}, {"atoms": "Al2–O4", "group": "OH", "length_ang": 1.752, "bond_order": 0.6, "charge": -0.94, "hydrogen_bonds_accepted": 1, "angle_from_the_leaving_atom": 84}, {"atoms": "Al2–O7", "group": "OH₂", "length_ang": 1.855, "bond_order": 0.4, "charge": -0.74, "hydrogen_bonds_accepted": 0, "angle_from_the_leaving_atom": 76}]}, {"point": "intermediate 1", "what": "an intermediate with the bond broken, and no new group other than water on the metal", "molecules": "AlH₁₀O₆⁺ + SbH₂⁻ + H₂O", "free_energy_at_25_C_kJ_per_mol": {"ωB97M-V": -6.9, "PBE0-D3(BJ)": 5.0, "r²SCAN-D4": -12.9, "LC-ωPBE-D3(BJ)": 5.2, "ωB97M-V in C-PCM": -7.4}, "energy_without_thermal_terms_by_ωB97M-V_kJ_per_mol": -70.9, "centre": "Al2", "centre's_charge": 1.47, "centre's_neighbours": [{"atoms": "Al2–Sb5", "group": "SbH₂, which leaves", "length_ang": 4.559, "bond_order": 0, "charge": -0.49}, {"atoms": "Al2–O1", "group": "OH₂", "length_ang": 2.001, "bond_order": 0.32, "charge": -0.69, "hydrogen_bonds_accepted": 0, "angle_from_the_leaving_atom": 54}, {"atoms": "Al2–O3", "group": "OH", "length_ang": 1.799, "bond_order": 0.57, "charge": -1.01, "hydrogen_bonds_accepted": 0, "angle_from_the_leaving_atom": 121}, {"atoms": "Al2–O4", "group": "OH", "length_ang": 1.819, "bond_order": 0.52, "charge": -0.95, "hydrogen_bonds_accepted": 1, "angle_from_the_leaving_atom": 125}, {"atoms": "Al2–O7", "group": "OH₂", "length_ang": 2.014, "bond_order": 0.3, "charge": -0.69, "hydrogen_bonds_accepted": 0, "angle_from_the_leaving_atom": 117}, {"atoms": "Al2–O8", "group": "OH₂", "length_ang": 1.983, "bond_order": 0.34, "charge": -0.71, "hydrogen_bonds_accepted": 0, "angle_from_the_leaving_atom": 55}, {"atoms": "Al2–O9", "group": "OH₂", "length_ang": 1.975, "bond_order": 0.34, "charge": -0.71, "hydrogen_bonds_accepted": 0, "angle_from_the_leaving_atom": 47}]}, {"point": "saddle 2", "what": "Between the two ends of its descents, H23 moves from O9 to Sb5.", "unstable_mode_per_cm": "1270i", "that_mode_mostly_changes": ["O9–H23", "Sb5–H23"], "free_energy_at_25_C_kJ_per_mol": {"ωB97M-V": 1.6, "PBE0-D3(BJ)": 1.1, "r²SCAN-D4": -19.1, "LC-ωPBE-D3(BJ)": 8.3, "ωB97M-V in C-PCM": 1.4}, "energy_without_thermal_terms_by_ωB97M-V_kJ_per_mol": -53.0, "centre": "Al2", "centre's_charge": 1.51, "centre's_neighbours": [{"atoms": "Al2–Sb5", "group": "SbH₂, which leaves", "length_ang": 4.438, "bond_order": 0, "charge": -0.18}, {"atoms": "Al2–O1", "group": "OH₂", "length_ang": 2.012, "bond_order": 0.31, "charge": -0.69, "hydrogen_bonds_accepted": 0, "angle_from_the_leaving_atom": 59}, {"atoms": "Al2–O3", "group": "OH", "length_ang": 1.777, "bond_order": 0.57, "charge": -0.95, "hydrogen_bonds_accepted": 1, "angle_from_the_leaving_atom": 86}, {"atoms": "Al2–O4", "group": "OH", "length_ang": 1.759, "bond_order": 0.63, "charge": -0.99, "hydrogen_bonds_accepted": 0, "angle_from_the_leaving_atom": 136}, {"atoms": "Al2–O7", "group": "OH₂", "length_ang": 1.963, "bond_order": 0.35, "charge": -0.72, "hydrogen_bonds_accepted": 0, "angle_from_the_leaving_atom": 119}, {"atoms": "Al2–O9", "group": "OH₂", "length_ang": 1.826, "bond_order": 0.47, "charge": -0.82, "hydrogen_bonds_accepted": 0, "angle_from_the_leaving_atom": 40}], "other_changing_bonds": [{"atoms": "Sb5–H23", "length_ang": 2.001, "bond_order": 0.57}, {"atoms": "O9–H23", "length_ang": 1.267, "bond_order": 0.36}]}, {"point": "the products' complex", "molecules": "AlH₅O₄ + SbH₃ + 3 H₂O", "free_energy_at_25_C_kJ_per_mol": {"ωB97M-V": -76.3, "PBE0-D3(BJ)": -70.5, "r²SCAN-D4": -85.2, "LC-ωPBE-D3(BJ)": -72.3, "ωB97M-V in C-PCM": -71.2}, "energy_without_thermal_terms_by_ωB97M-V_kJ_per_mol": -119.0, "centre": "Al2", "centre's_charge": 1.55, "centre's_neighbours": [{"atoms": "Al2–Sb5", "group": "SbH₃, which leaves", "length_ang": 4.192, "bond_order": 0, "charge": 0.35}, {"atoms": "Al2–O1", "group": "OH", "length_ang": 1.74, "bond_order": 0.66, "charge": -0.99, "hydrogen_bonds_accepted": 0}, {"atoms": "Al2–O3", "group": "OH", "length_ang": 1.756, "bond_order": 0.59, "charge": -0.94, "hydrogen_bonds_accepted": 1}, {"atoms": "Al2–O4", "group": "OH", "length_ang": 1.754, "bond_order": 0.61, "charge": -0.94, "hydrogen_bonds_accepted": 1}, {"atoms": "Al2–O6", "group": "OH₂", "length_ang": 1.852, "bond_order": 0.41, "charge": -0.74, "hydrogen_bonds_accepted": 0}], "imaginary_modes_counted_as_real_per_cm": ["32i"]}], "barrier": {"at_25_C_kJ_per_mol": {"ωB97M-V": 19.6, "PBE0-D3(BJ)": 27.1, "r²SCAN-D4": 21.9, "LC-ωPBE-D3(BJ)": 29.7, "ωB97M-V in C-PCM": 26.5}, "range_over_the_methods_kJ_per_mol": 10.1, "that_range_as_percent_of_ωB97M-V's_barrier": 52, "by_ωB97M-V_it_runs": "from the reactants' complex to saddle 1", "its_parts_by_ωB97M-V_kJ_per_mol": {"energy_in_a_vacuum": 85.4, "the_continuum": -70.5, "zero_point_energy": 0.0, "thermal_enthalpy": -3.3, "minus_T_times_entropy": 8.0}, "the_same_rise_by_the_structures'_B3LYP-D4_kJ_per_mol": 38.0}, "rates": [{"celsius": 25, "barrier_by_ωB97M-V_kJ_per_mol": 19.6, "log10_of_the_rate_per_second_in_pure_water": {"ωB97M-V": 9.4, "PBE0-D3(BJ)": 8.0, "r²SCAN-D4": 9.0, "LC-ωPBE-D3(BJ)": 7.6, "ωB97M-V in C-PCM": 8.1}}, {"celsius": 80, "barrier_by_ωB97M-V_kJ_per_mol": 20.7, "log10_of_the_rate_per_second_in_pure_water": {"ωB97M-V": 9.8, "PBE0-D3(BJ)": 8.7, "r²SCAN-D4": 9.5, "LC-ωPBE-D3(BJ)": 8.3, "ωB97M-V in C-PCM": 8.8}}, {"celsius": 160, "barrier_by_ωB97M-V_kJ_per_mol": 35.2, "log10_of_the_rate_per_second_in_pure_water": {"ωB97M-V": 8.7, "PBE0-D3(BJ)": 9.0, "r²SCAN-D4": 9.7, "LC-ωPBE-D3(BJ)": 7.8, "ωB97M-V in C-PCM": 9.3}}], "net_reaction": {"about": "That bond's reaction with the neutral reagent, between separate molecules in the continuum with no explicit water, each at 1 mol/L but for water, which is pure. Against eight measured equilibria, ωB97M-V's net reactions are 28 kJ/mol (109%) too favourable for the four in which HF replaces a borate's OH, and 6 (47%) off on average for the rest.", "smiles": "O + [OH][Al]([OH])(<-[OH2])[SbH2] >> [OH][Al]([OH])([OH])<-[OH2] + [SbH3]", "free_energy_at_25_C_kJ_per_mol": {"ωB97M-V": -87.1, "PBE0-D3(BJ)": -72.1, "r²SCAN-D4": -87.2, "LC-ωPBE-D3(BJ)": -78.2, "CCSD(T)": -83.8, "ωB97M-V in C-PCM": -84.8}, "energy_without_thermal_terms_by_ωB97M-V_kJ_per_mol": -67.0}, "starts_in_the_search": 10292, "series": ["Al(OH)₂(H₂O) bound to an element of group V, in which what changes is the group that leaves", "M(OH)₂(H₂O)–SbH₂, in which what changes is the element M", "Al(OH)₂(H₂O)–SbH₂ with each etchant"], "structures_ang": {"the separate cluster": ["O 2.089 0.196 0.515", "Al 0.450 0.188 -0.092", "O 0.318 0.908 -1.678", "O -0.351 1.629 0.884", "Sb -0.935 -2.030 0.450", "H 2.297 -0.392 1.254", "H 0.260 0.312 -2.437", "H -1.242 1.931 0.632", "H -0.315 1.627 1.857", "H -0.281 -2.863 -0.909", "H -2.290 -1.507 -0.477"], "the reactants' complex": ["O -1.096 0.480 1.998", "Al -1.019 -0.025 0.312", "O 0.557 -0.974 0.131", "O -0.739 1.389 -0.708", "Sb -2.934 -1.642 -0.608", "O 2.650 0.112 1.231", "O 1.172 1.529 2.992", "O 1.059 -1.662 -2.329", "O 0.018 0.678 -3.198", "H -1.509 -0.124 2.630", "H 0.779 -1.303 -0.803", "H -1.434 2.062 -0.730", "H 1.403 -0.596 0.547", "H -3.229 -2.357 0.931", "H -4.168 -0.470 -0.342", "H 3.208 -0.512 1.721", "H 2.206 0.673 1.922", "H 0.296 1.190 2.658", "H 1.155 2.484 2.833", "H 0.495 -2.392 -2.629", "H 0.689 -0.845 -2.760", "H 0.702 1.294 -3.499", "H -0.260 1.011 -2.300"], "saddle 1": ["O 1.297 -0.583 -1.422", "Al 0.363 0.906 -0.830", "O 0.936 2.071 -1.980", "O -1.237 0.192 -0.791", "Sb -1.243 3.666 0.614", "O 0.787 -0.959 2.394", "O 1.148 1.043 0.845", "O 0.718 -2.947 -0.652", "O -1.249 -1.908 0.871", "H 2.249 -0.522 -1.597", "H 1.078 -1.548 -1.135", "H -1.929 0.831 -0.557", "H 0.591 2.966 -1.839", "H -2.661 2.886 -0.003", "H -1.003 4.456 -0.907", "H 1.517 -1.598 2.351", "H 0.020 -1.402 1.950", "H 1.051 0.239 1.486", "H 0.746 1.828 1.282", "H -0.078 -2.765 -0.090", "H 0.404 -3.504 -1.382", "H -2.128 -2.228 1.122", "H -1.378 -1.121 0.269"], "intermediate 1": ["O -0.431 -0.278 -1.670", "Al -0.592 0.752 0.038", "O -1.477 2.159 -0.653", "O -1.973 -0.321 0.540", "Sb 3.307 -0.692 -1.832", "O -0.985 -2.408 1.763", "O -0.460 1.669 1.826", "O 0.678 -0.525 0.867", "O 1.071 1.667 -0.510", "H -0.967 -1.088 -1.693", "H -2.439 2.097 -0.595", "H 0.301 1.446 2.387", "H -2.742 0.135 0.905", "H 2.942 -1.760 -0.513", "H 1.994 -1.385 -2.733", "H 1.447 -0.818 0.332", "H -1.549 -1.704 1.321", "H -0.505 2.639 1.795", "H -1.057 -3.193 1.199", "H 0.240 -1.345 1.228", "H 0.476 -0.539 -1.953", "H 0.912 2.393 -1.136", "H 1.808 1.103 -0.914"], "saddle 2": ["O -1.206 -2.036 -0.837", "Al -0.962 -0.709 0.656", "O -1.534 0.603 -0.397", "O -2.043 -1.720 1.606", "Sb 2.214 -1.364 -2.374", "O 0.572 2.132 -1.080", "O -0.612 0.535 2.133", "O 1.280 2.228 1.524", "O 0.827 -1.067 0.569", "H -1.218 -2.974 -0.580", "H -1.961 0.331 -1.220", "H 0.092 1.244 1.966", "H -2.168 -1.478 2.532", "H 0.700 -1.829 -3.080", "H 1.941 0.277 -2.846", "H 1.110 2.279 0.544", "H -0.235 1.581 -0.876", "H -1.386 0.988 2.504", "H 1.147 1.529 -1.583", "H 1.178 3.134 1.854", "H -0.567 -1.967 -1.575", "H 1.438 -0.555 1.122", "H 1.391 -1.161 -0.561"], "the products' complex": ["O 2.583 0.627 1.641", "Al 0.917 0.607 1.138", "O 0.674 1.715 -0.202", "O -0.342 0.817 2.341", "Sb 2.440 -0.490 -2.610", "O 0.518 -1.121 0.602", "O -1.404 1.035 -1.795", "O -2.739 -0.384 1.996", "O -1.787 -1.276 -0.398", "H 2.849 0.070 2.384", "H 1.427 1.869 -0.790", "H -0.650 1.342 -1.222", "H -0.421 1.678 2.773", "H 0.842 -1.084 -2.812", "H 2.744 -1.623 -1.350", "H -0.420 -1.259 0.155", "H 3.044 -1.589 -3.789", "H 1.181 -1.585 0.063", "H -2.098 1.702 -1.684", "H -1.888 0.106 2.164", "H -3.423 0.301 1.950", "H -1.763 -0.465 -0.969", "H -2.285 -0.994 0.412"]}, "run_times": ["search by a learned potential (OrbMol-v2) plus a model of solvation, 6 runs (11 to 23 atoms): 68 to 1,233 s each on 16 vCPUs (AMD EPYC, Intel Xeon).", "convergence of saddles, with the descents to their ends, by B3LYP-D4 in C-PCM water, in PySCF, 3 runs (23 atoms): 418 to 1,043 s each on 8 vCPUs (AMD EPYC, Intel Xeon).", "relaxation of the lowest candidates by B3LYP-D4 in C-PCM water, in PySCF, 4 runs (23 atoms): 154 to 458 s each on 8 vCPUs (AMD EPYC).", "vibrations by B3LYP-D4 in C-PCM water, in PySCF, 7 runs (23 atoms): 447 to 841 s each on 16 vCPUs (AMD EPYC, Intel Xeon).", "def2-TZVPD single points in PySCF, in four functionals in SMD water, and in ωB97M-V also in C-PCM and a vacuum, 12 runs (3 to 23 atoms): 18 to 748 s each on 4 vCPUs (AMD EPYC, Intel Xeon).", "relaxation of the lowest candidates by B3LYP-D4 in C-PCM water, in PySCF, 5 runs (3 to 12 atoms): 12 to 148 s each on 4 vCPUs (AMD EPYC).", "vibrations by B3LYP-D4 in C-PCM water, in PySCF, 5 runs (3 to 12 atoms): 7 to 235 s each on 4 vCPUs (AMD EPYC, Intel Xeon).", "search by a learned potential (OrbMol-v2) plus a model of solvation, 3 runs (3 to 10 atoms): 10 to 229 s each on 4 vCPUs (AMD EPYC)."]}